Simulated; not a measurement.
{"guest": "Ga", "face": "TiSi(210)", "about": "Ga in place of Si, from the face inwards. That bears on whether it gathers at the face of a growing film of TiSi, or is buried in it. The face was cut from the crystal with a = 6.52, b = 3.63, c = 4.99 Å, with Si and Ti outermost.", "method": "Plane-wave PAW DFT in VASP 6.6.1, with its usual datasets at 450 eV. rev-vdW-DF2 made the structures, from the proposals of the learned potential PET-MAD. RPBE, BEEF-vdW and r²SCAN+rVV10 are single points on those, with all lengths scaled to each one's own lattice. The face is an ideal one, in a small cell with no other defect, and energies are electronic unless they say otherwise. The slab is Ti40Si40, 10.6 Å thick with its lowest 24 atoms held, in a cell of 0.97 nm² by 24 Å. Its k-mesh is 2×2 shifted for structures and 3×4 shifted for energies, which are extrapolated from a Gaussian smearing of 0.2 eV, and have a dipole correction. The slab's runs have no spin, and each state was tested for a magnet from one start in rev-vdW-DF2. Against rev-vdW-DF2's, lengths are +1.0% in RPBE, +0.1% in BEEF-vdW, -0.2% in r²SCAN+rVV10. The guest is counted from GaH3 less 3/2 H2, in the gas, and the atom that it replaces from solid Si, which needn't be in equilibrium with this compound.", "search": "One Si atom was replaced in each of 4 of its planes. At each site, PET-MAD relaxed 32 starts up to 1.5 Å off the site, and DFT the lowest one or two that stayed within 2.4 Å of it and left the other atoms on theirs. Any structure in which whole planes of the film had slid was set aside, even if lower, since these values are for the unfaulted film. The guest may be lower between the atoms, on top of the face, or where a neighbour has filled the site, none of which is sought here, and nor is any barrier.", "known_errors": ["Our check against measurements, mostly quoted ones, had only lone atoms in pure metals, with no halogen and only two on a lattice site. It added the interstitials' zero-point energies. For the deepest H's energy against the enthalpy of solution in the bulk, in 14 cases (H), rev-vdW-DF2 was off by a mean 0.11 eV (24% of their mean size), and by 21% in the changes between them, which met our mark. The first figure is 42% in RPBE, 52% in BEEF-vdW and 23% in r²SCAN+rVV10. For the face's state against the deepest, beside the enthalpy of segregation, in 15 cases (C, S, Si and H), rev-vdW-DF2 was off by a mean 0.29 eV (23% of their mean size), and by 56% in the changes between them, which missed our mark. The first figure is 25% in RPBE, 25% in BEEF-vdW and 30% in r²SCAN+rVV10. Those on a lattice site were off by 0.70 eV (50%) and 0.75 eV (79%), against measurements that we had marked beforehand as weak.", "In random samples, the differences between a case's states and tops moved by a mean 0.01 eV (1% of their mean size) and at most 0.10 eV, in 174 cases, with two more k-points each way in rev-vdW-DF2. Lone atoms' formation energies then moved by a mean 0.01 eV (1% of their mean size) and at most 0.14 eV, in 171 cases. The Bader charges' grid wasn't tested.", "Our DFT code, a second code with its own datasets, differed on the energies between states and tops by a mean 0.02 eV (1% of their mean size) and at most 0.14 eV, in 122 cases, and in r²SCAN+rVV10 by a mean 0.02 eV (1% of their mean size) and at most 0.15 eV, in 122 cases. It didn't repeat the formation energies.", "On lattice sites, a larger slab moved those differences in rev-vdW-DF2 by a mean 0.11 eV (13% of their mean size) and at most 0.53 eV, in 18 cases, and the formation energies by a mean 0.09 eV (5% of their mean size) and at most 0.59 eV, in 20 cases.", "Between the atoms, a larger slab moved those differences in rev-vdW-DF2 by a mean 0.08 eV (4% of their mean size) and at most 0.37 eV, in 9 cases, and the formation energies by a mean 0.05 eV (4% of their mean size) and at most 0.20 eV, in 9 cases.", "With three times the starts, on the same potential, 1 of 119 states and 1 of 15 tops were new or over 0.05 eV lower."], "sites": [{"site_under_the_outermost_atoms_Å": 0.0, "the_guest_lies": "in the site", "formation_energy_eV": {"rev-vdW-DF2": -0.96, "RPBE": -0.6, "BEEF-vdW": -0.82, "r²SCAN+rVV10": -0.96, "range": "0.36 eV, 43% of their mean size", "signs": "agree"}, "energy_over_that_at_5.0_Å_eV": {"rev-vdW-DF2": -0.06, "RPBE": -0.1, "BEEF-vdW": -0.17, "r²SCAN+rVV10": 0.03, "range": "0.20 eV, of values near zero", "signs": "too near zero to tell"}, "in_rev-vdW-DF2": {"move_off_the_site_Å": 0.13, "height_over_the_clean_face's_outermost_atoms_Å": 0.12, "nearest_neighbours_Å": {"Si": [2.44], "Ti": [2.59, 2.65, 2.74, 2.8, 2.86]}, "bader_charge_e": -0.83, "largest_move_of_a_film_atom_Å": 0.06, "it_and_its_neighbours_Å": "Ga 0.00 0.00 0.12; Si 0.95 2.10 -0.68; Ti -2.33 -0.99 -0.41; Ti 0.66 -2.37 -0.85; Ti 2.69 0.11 -0.43; Ti 0.09 0.20 -2.67; Ti -1.64 2.14 -0.85"}}, {"site_under_the_outermost_atoms_Å": 0.7, "the_guest_lies": "in the site", "formation_energy_eV": {"rev-vdW-DF2": -0.9, "RPBE": -0.53, "BEEF-vdW": -0.7, "r²SCAN+rVV10": -0.94, "range": "0.41 eV, 53% of their mean size", "signs": "agree"}, "energy_over_that_at_5.0_Å_eV": {"rev-vdW-DF2": -0.01, "RPBE": -0.03, "BEEF-vdW": -0.06, "r²SCAN+rVV10": 0.05, "range": "0.11 eV, of values near zero", "signs": "differ"}, "in_rev-vdW-DF2": {"move_off_the_site_Å": 0.16, "height_over_the_clean_face's_outermost_atoms_Å": -0.52, "nearest_neighbours_Å": {"Si": [2.41, 2.6], "Ti": [2.54, 2.62, 2.65, 2.68, 2.91]}, "bader_charge_e": -0.8, "largest_move_of_a_film_atom_Å": 0.08, "it_and_its_neighbours_Å": "Ga 0.00 0.00 -0.52; Si -2.31 0.48 0.00; Ti 1.65 -1.93 -0.40; Si 0.18 1.62 -2.54; Ti 2.29 1.24 -0.85; Ti -1.58 -2.10 -0.83; Ti -0.69 2.58 -0.41; Ti 0.83 -0.90 -3.16"}}, {"site_under_the_outermost_atoms_Å": 3.4, "the_guest_lies": "in the site", "formation_energy_eV": {"rev-vdW-DF2": -0.82, "RPBE": -0.43, "BEEF-vdW": -0.57, "r²SCAN+rVV10": -0.92, "range": "0.49 eV, 72% of their mean size", "signs": "agree"}, "energy_over_that_at_5.0_Å_eV": {"rev-vdW-DF2": 0.07, "RPBE": 0.08, "BEEF-vdW": 0.08, "r²SCAN+rVV10": 0.08, "range": "0.01 eV, of values near zero", "signs": "agree"}, "in_rev-vdW-DF2": {"move_off_the_site_Å": 0.06, "height_over_the_clean_face's_outermost_atoms_Å": -3.33, "nearest_neighbours_Å": {"Si": [2.42, 2.43], "Ti": [2.56, 2.57, 2.58, 2.6, 2.62, 2.81, 2.85]}, "bader_charge_e": -0.94, "largest_move_of_a_film_atom_Å": 0.08, "it_and_its_neighbours_Å": "Ga 0.00 0.00 -3.33; Si -0.90 -2.11 -2.55; Si 1.53 -0.94 -4.96; Ti -0.04 -0.19 -0.77; Ti -0.59 2.40 -2.63; Ti -0.17 1.11 -5.65; Ti 2.39 1.01 -3.14; Ti -2.61 -0.11 -3.13; Ti 1.71 -2.13 -2.65; Ti -0.80 -2.05 -5.14"}}, {"site_under_the_outermost_atoms_Å": 5.0, "the_guest_lies": "in the site", "formation_energy_eV": {"rev-vdW-DF2": -0.89, "RPBE": -0.51, "BEEF-vdW": -0.65, "r²SCAN+rVV10": -0.99, "range": "0.48 eV, 63% of their mean size", "signs": "agree"}, "in_rev-vdW-DF2": {"move_off_the_site_Å": 0.05, "height_over_the_clean_face's_outermost_atoms_Å": -4.97, "nearest_neighbours_Å": {"Si": [2.43, 2.43], "Ti": [2.57, 2.6, 2.61, 2.61, 2.62, 2.81, 2.84]}, "bader_charge_e": -0.89, "largest_move_of_a_film_atom_Å": 0.07, "it_and_its_neighbours_Å": "Ga 0.00 0.00 -4.97; Si -0.13 -1.80 -3.35; Si 2.24 -0.56 -5.74; Ti -1.63 1.87 -5.63; Ti 1.62 2.03 -5.14; Ti -2.24 -1.32 -5.13; Ti 0.19 -0.09 -7.57; Ti -0.83 0.77 -2.61; Ti 0.70 -2.64 -5.62; Ti 2.10 -0.53 -3.12"}}], "run_times": ["rev-vdW-DF2 single points on a crystal at several volumes in VASP, 2 runs (2 to 8 atoms): 395 to 549 s each on 16 vCPUs (AMD EPYC, Intel Xeon).", "RPBE single points on a crystal at several volumes in VASP, 2 runs (2 to 8 atoms): 23 to 211 s each on 16 vCPUs (AMD EPYC, Intel Xeon).", "BEEF-vdW single points on a crystal at several volumes in VASP, 2 runs (2 to 8 atoms): 395 to 566 s each on 16 vCPUs (AMD EPYC, Intel Xeon).", "r²SCAN+rVV10 single points on a crystal at several volumes in VASP, 2 runs (2 to 8 atoms): 367 to 863 s each on 16 vCPUs (AMD EPYC).", "a search with the learned potential PET-MAD, 5 runs (80 atoms): 51 to 83 s each on 16 vCPUs (AMD EPYC).", "rev-vdW-DF2 relaxation of a slab in VASP, with the learned potential PET-MAD choosing the steps, 6 runs (80 atoms): 752 to 2,897 s each on 16 vCPUs (AMD EPYC, Intel Xeon).", "rev-vdW-DF2 single point on a slab in VASP, with Bader's charges by critic2, 5 runs (80 atoms): 3,064 to 5,130 s each on 16 vCPUs (AMD EPYC).", "RPBE, BEEF-vdW and r²SCAN+rVV10 single points on a slab in VASP, 5 runs (80 atoms): 10,784 to 25,953 s each on 16 vCPUs (AMD EPYC, Intel Xeon).", "rev-vdW-DF2 test for spin in VASP, 5 runs (80 atoms): 1,394 to 9,173 s each on 16 vCPUs (AMD EPYC).", "rev-vdW-DF2 relaxation of a molecule, and its single points in four functionals, in VASP, 2 runs (2 to 4 atoms): 132 to 321 s each on 16 vCPUs (AMD EPYC)."]}